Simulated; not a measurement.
{"formula": "MgGaF5", "space_group": "Immm", "property": "spin–orbit splittings at the band edges", "method": {"name": "r²SCAN with spin–orbit coupling", "program": "dft", "known_error": "In our tests on 11 semiconductors with no atom heavier than tellurium, r²SCAN's split-off energies were typically 5% under the measured ones (in Carrier and Wei, arXiv:cond-mat/0403409), while its gaps are usually too narrow, and its spin splittings have had only one test against measurement (Sakano et al., arXiv:1205.3005)."}, "notes": ["The bands, and so the gap, were made self-consistent with spin–orbit coupling, with no atom moved.", "The crystal has an inversion, which with time reversal keeps every level twofold, so no band's spins are split.", "The remaining notes are on the crystal's structure and ground state.", "The gap of a halide in r²SCAN is typically 25 to 35% too narrow, by our tests."], "values": {"r²SCAN_gap_without_the_coupling_eV": 6.59, "r²SCAN_gap_with_the_coupling_eV": 6.59, "valence_top_at": "Γ", "conduction_bottom_at": "Γ", "valence_spin_splitting_meV": 0, "valence_spin_splitting_coefficient_α_eV_Å": 0, "conduction_spin_splitting_meV": 0, "conduction_spin_splitting_coefficient_α_eV_Å": 0}, "structure": {"cell": {"a": 3.668, "b": 6.238, "c": 7.507}, "sites": [["Mg", "2a", 0, 0, 0], ["Ga", "2c", 0.5, 0.5, 0], ["F", "2d", 0.5, 0, 0.5], ["F", "4h", 0, 0.3044, 0.5], ["F", "4i", 0, 0, 0.251]], "relaxed_in": "r²SCAN", "starting_structure": "a calculated one from the Alexandria database"}, "ground_state": {"method": "r²SCAN", "program": "dft", "energy_above_hull_meV_per_atom": 73, "magnetic_order": "none"}, "notes_on_the_results": {"notes": ["Without the coupling, neither edge is a threefold level that lies clear of the other bands, so no split-off energy is given.", "The remaining notes are on the crystal's structure and ground state.", "Another structure of this formula, one built by analogy with a form of BaGaF₅, in space group P2_12_12_1, lies 36 meV per atom below the crystal."]}, "run_times": {"this_property": ["r²SCAN+SOC single point with band energies (7 atoms, 96 k-points, with a search for the band edges over many further k-points): 6 s on 16 vCPUs (AMD EPYC)."]}}